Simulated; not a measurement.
{"formula": "CsKCd2Cl6", "space_group": "Cmcm", "property": "relaxed structure and formation energy", "method": {"name": "r²SCAN+rVV10", "program": "dft"}, "notes": ["The hull is built from a list of measured and predicted phases of these elements, in the same method. Most of those were relaxed by a learned potential and then loosely by DFT, which in a few left the potential's cell as it was.", "A label such as Cl1 counts that element's sites, in the structure's order.", "The formation energy is relative to bcc Cs, bcc K, hcp Cd and Cl₂ molecules.", "Our list of phases has no other structure of this formula, so none was compared.", "The gap of a halide in r²SCAN+rVV10 is typically 25 to 35% too narrow, by our tests."], "values": {"formation_energy_eV_per_atom": -1.773, "energy_above_hull_meV_per_atom": 68, "cohesive_energy_eV_per_atom": 3.0, "band_gap_eV": 3.38, "gap_is_direct": false, "least_direct_gap_eV": 3.52, "density_g_per_cm3": 3.78, "volume_Å3_per_atom": 26.8, "magnetic_order": "none", "dimensions_of_bonding": 3, "is_polar": false, "nearest_neighbours_Å": {"Cd–Cl": 2.43, "K–Cl": 3.16, "Cs–Cl": 3.36}, "neighbours": {"Cs": "10 Cl (8 at 3.36 to 3.48 and 2 at 4.04 Å) and 2 Cs at 3.96 Å", "K": "8 Cl (2 at 3.16, 2 at 3.19 and 4 at 3.31 Å) [KCl₈ cube]", "Cd": "6 Cl (2 at 2.43 to 2.44 and 4 at 2.80 to 2.88 Å, the nearest two 177° apart) [CdCl₆ octahedron, uneven bonds, angles 86 to 93°]", "Cl1": "1 Cd at 2.43 Å, 3 K (1 at 3.16 and 2 at 3.31 Å) and 1 Cs at 3.43 Å", "Cl2": "1 Cd at 2.44 Å, 1 K at 3.19 Å and 3 Cs (2 at 3.36 and 1 at 3.48 Å)", "Cl3": "4 Cd (1 at 2.80, 2 at 2.86 and 1 at 2.88 Å) and 1 Cs at 4.04 Å"}, "shortest_distances_of_other_pairs_Å": {"K–K": 3.98}, "lowest_mixture_of_other_formulas": [{"formula": "CsCdCl3", "space_group": "P6_3/mmc", "share_of_atoms": 0.5, "formation_energy_eV_per_atom": -1.864, "structure_is_from": "the Materials Project"}, {"formula": "KCdCl3", "space_group": "Pnma", "share_of_atoms": 0.5, "formation_energy_eV_per_atom": -1.818, "structure_is_from": "the Materials Project"}], "energy_above_that_mixture_meV_per_atom": 68}, "structure": {"cell": {"a": 16.558, "b": 11.34, "c": 5.709}, "sites": [["Cs", "4c", 0, 0.1211, 0.25], ["K", "4c", 0, 0.6223, 0.25], ["Cd", "8g", 0.2472, 0.3759, 0.25], ["Cl", "8g", 0.1006, 0.3852, 0.25], ["Cl", "8g", 0.1063, 0.8566, 0.25], ["Cl", "8g", 0.2438, 0.1221, 0.25]], "relaxed_in": "r²SCAN+rVV10", "before_relaxation": {"source": "a calculated one from the Alexandria database", "space_group": "C2/c", "cell": {"a": 14.378, "b": 14.714, "c": 7.237, "beta": 95.47}, "sites": [["Cs", "4e", 0, 0.1009, 0.25], ["K", "4e", 0, 0.7005, 0.25], ["Cd", "8f", 0.2086, 0.4133, 0.2737], ["Cl", "8f", 0.12, 0.1043, 0.6961], ["Cl", "8f", 0.1201, 0.2873, 0.1256], ["Cl", "8f", 0.1583, 0.4384, 0.6033]]}}, "notes_on_the_results": {"notes": ["DFT reaches this structure both by itself and after a learned potential has taken the relaxation's first steps. No distortion of lower symmetry was looked for, except any that an order of spins or orbitals brings, so the crystal may be unstable against one.", "The crystal's relaxation began in space group C2/c with 20 atoms in the primitive cell, and ended within 0.03 Å of the higher symmetry of space group Cmcm.", "Through its 6 Cl, Cd shares edges with 4 Cd, and corners with 4 Cd (Cd–Cl–Cd 174 to 176°). That count leaves out Cs and K.", "No moments survive from a start with parallel spins.", "The band gap is indirect, from the zone-boundary point k = (0, 0, 0.5) to Γ. The least direct gap lies at Γ. Here k is in the reciprocal axes of the conventional cell."], "on_the_method": {"known_error": "On compounds with a large volume per atom in our tests, it missed measured formation enthalpies by 0.06 eV per atom and volumes by 1.7% on average. Its competing phases and elements may have used any of our builds. Put on one zero, their energies agreed within 0.13 meV per atom in nine of ten, but about one magnetic run in fifty ended in another state."}}, "run_times": {"relaxation_and_ground_state": ["The learned potential PET-MAD, first guess at the structure, which DFT may not use (20 atoms): 14 s on 4 vCPUs (Intel Xeon).", "r²SCAN+rVV10 single point, 2 runs (20 atoms, 16 k-points, spin-polarised): 14 to 20 s each on 16 vCPUs (Intel Xeon).", "r²SCAN+rVV10 relaxation, 5 runs (20 atoms): from 8 s (12 k-points, 2 steps) to 31 s (8 k-points, 15 steps) on 16 vCPUs (Intel Xeon), summing to 97 s.", "r²SCAN+rVV10 single point with band energies, 3 runs (20 atoms, 16 k-points): from 9 s (bands at 51 k-points) to 28 s (bands at 20 k-points) on 16 vCPUs, summing to 49 s.", "Together these used 49 vCPU-minutes."]}}